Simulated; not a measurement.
{"formula": "BaZnPF", "space_group": "P4/nmm", "property": "surface energy and band edges", "of": {"face": "(1 0 2)", "termination": "ZnF, with Ba at 0.51 Å beneath it as cut"}, "method": {"name": "r²SCAN on a slab, with HSE06 for the band edges that are marked so", "program": "dft", "known_error": "In our tests on ten faces, ionisation energies were on average 0.4 eV off in HSE06 and 0.8 in r²SCAN, and up to 1.1 and 1.7 too low (MgO), and seven faces' affinities 0.3 and 0.4 eV off on average, and up to 0.9 and 1.2; the surface energy is untested."}, "notes": ["The cut breaks 7.7 Ba–P (3.41 Å), 3.8 Ba–F (2.62 Å), 3.8 Zn–P (2.50 Å) and 3.8 Zn–Zn (2.93 Å) bonds per nm², for the two new faces together.", "The Zn–Zn pairs were taken for bonds by their distances alone. Here those atoms are at most weakly bonded to each other, so those pairs are better read as contacts.", "The slab is bare and stoichiometric. A learned potential (PET-OMat) chose its cut and starting positions, from which r²SCAN relaxed it, with its middle held. A reconstruction may have been missed."], "structure": {"origin_choice": 2, "cell": {"a": 4.141, "c": 9.497}, "sites": [["Ba", "2c", 0.25, 0.25, 0.3312], ["Zn", "2a", 0.75, 0.25, 0], ["P", "2c", 0.25, 0.25, 0.8531], ["F", "2b", 0.75, 0.25, 0.5]], "relaxed_in": "r²SCAN", "starting_structure": "a measured one from the Crystallography Open Database", "slab": {"atoms": 48, "thickness_A": 18.7, "surface_cell": {"a": 4.14, "b": 12.6, "gamma": 90.0}}}, "values": {"surface_energy_J_per_m2": 0.52, "ionisation_energy_eV": 3.56, "electron_affinity_eV": 2.84, "ionisation_energy_hse06_eV": 3.79, "electron_affinity_hse06_eV": 2.56, "gap_at_face_eV": 0.72, "tensile_surface_stress_averaged_over_directions_N_per_m": 1.0, "outer_atoms_move_out_from_slab_middle_A": {"Zn": -0.36, "F": 0.07}}, "ground_state": {"method": "r²SCAN", "program": "dft", "energy_above_hull_meV_per_atom": 0, "magnetic_order": "none"}, "notes_on_the_results": {"notes": ["The remaining notes are on the crystal's structure and ground state.", "At its size, the gap in r²SCAN is typically 20 to 40% too narrow, by our tests, and can be under half the real one."]}, "run_times": {"this_property": ["The learned potential PET-OMat, first guess at the structure, which DFT may not use (8 atoms): 11 s on 4 vCPUs (AMD EPYC).", "The learned potential PET-OMat, screening and relaxations of candidate slabs, 3 runs (at most 128 atoms): from 23 s (1 face) to 3.8 min (12 faces) on 16 vCPUs (AMD EPYC), summing to 5.0 min.", "r²SCAN relaxation in a fixed cell, 8 runs (cell with vacuum): from 18 s (24 atoms, 18 k-points, 5 steps) to 50 s (48 atoms, 12 k-points, 4 steps) on 16 vCPUs (AMD EPYC), summing to 4.0 min.", "r²SCAN single point, 8 runs (21 k-points, cell with vacuum): from 12 s (24 atoms) to 24 s (48 atoms) on 16 vCPUs (AMD EPYC), summing to 2.4 min.", "r²SCAN single point, 7 runs: from 14 s (8 atoms, 189 k-points) to 49 s (32 atoms, 8 k-points, cell with vacuum) on 4 vCPUs (AMD EPYC), summing to 3.4 min.", "r²SCAN single point with band energies, 4 runs (21 k-points, bands at 21 k-points, cell with vacuum): from 37 s to 48 s (both of those: 40 atoms) on 16 vCPUs (AMD EPYC), summing to 2.9 min.", "r²SCAN single point with band energies (8 atoms, 147 k-points, bands at 1 k-point): 9 s on 4 vCPUs (AMD EPYC).", "HSE06 single point (8 atoms, 147 k-points): 18 s on 16 vCPUs (AMD EPYC).", "HSE06 single point, 4 runs (8 k-points, cell with vacuum): from 7.2 min (24 atoms) to 31 min (32 atoms) on 16 vCPUs (AMD EPYC), summing to 63 min.", "Together these used 21 vCPU-hours.", "These runs were for 4 cuts of its faces together."]}}